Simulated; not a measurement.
{"formula": "YAu6In", "space_group": "Pmm2", "property": "relaxed structure and formation energy", "method": {"name": "r²SCAN", "program": "dft", "known_error": "On alloys and other crystals with few anions or none in our tests, it missed measured formation enthalpies by 0.05 eV per atom and volumes by 1.5% on average. Its competing phases and elements may have used any of our builds. Put on one zero, their energies agreed within 0.13 meV per atom in nine of ten, but about one magnetic run in fifty ended in another state."}, "notes": ["A learned potential took the relaxation's first steps, and DFT finished it. No distortion of lower symmetry was looked for, except any that an order of spins or orbitals brings, so the crystal may be unstable against one.", "The values with spin–orbit coupling rest on a further run, with no atom moved. All the others leave it out.", "The hull is built from a list of measured and predicted phases of these elements, in the same method. Most of those were relaxed by a learned potential and then loosely by DFT, which in a few left the potential's cell as it was.", "In our tests the cohesive energies of 22 transition metals missed by 0.4 eV per atom on average, and a compound carries its elements' errors in proportion.", "The states at the Fermi level are averaged over about 0.1 eV.", "A label such as Au1 counts that element's sites, in the structure's order.", "The formation energy is relative to hcp Y (ferromagnetic in r²SCAN, unlike the real metal; the moments lower that metal by about 40 meV per Y atom), fcc Au and tetragonal In."], "structure": {"cell": {"a": 5.015, "b": 5.879, "c": 5.168}, "sites": [["Y", "1a", 0, 0, 0], ["Au", "1b", 0, 0.5, 0.0021], ["Au", "1c", 0.5, 0, 0.6807], ["Au", "2g", 0, 0.2584, 0.5007], ["Au", "2h", 0.5, 0.2504, 0.1859], ["In", "1d", 0.5, 0.5, 0.6914]], "relaxed_in": "r²SCAN", "before_relaxation": {"source": "a calculated one from the Open Quantum Materials Database", "space_group": "Pmm2", "cell": {"a": 5.047, "b": 5.977, "c": 5.2}, "sites": [["Y", "1a", 0, 0, 0], ["Au", "1b", 0, 0.5, 0.0015], ["Au", "1c", 0.5, 0, 0.6737], ["Au", "2g", 0, 0.2576, 0.5004], ["Au", "2h", 0.5, 0.2511, 0.1787], ["In", "1d", 0.5, 0.5, 0.6837]]}}, "values": {"formation_energy_eV_per_atom": -0.419, "energy_above_hull_meV_per_atom": 41, "cohesive_energy_eV_per_atom": 3.8, "band_gap_eV": 0.0, "states_at_fermi_level_per_eV_per_atom": 0.32, "unenhanced_sommerfeld_coefficient_mJ_per_K2_per_mol_of_atoms": 0.76, "density_g_per_cm3": 15.1, "volume_Å3_per_atom": 19.05, "magnetic_order": "none", "formation_energy_with_spin_orbit_eV_per_atom": -0.421, "band_gap_with_spin_orbit_eV": 0.0, "states_at_fermi_level_with_spin_orbit_per_eV_per_atom": 0.33, "dimensions_of_bonding": 3, "is_polar": true, "nearest_neighbours_Å": {"Au–Au": 2.84, "Au–In": 2.94, "Y–Au": 2.94}, "neighbours": {"Y": "12 Au at 2.94 to 3.06 Å [anticuboctahedron]", "Au1": "2 Y at 2.94 Å, 8 Au (2 at 2.94, 2 at 2.95 and 4 at 3.06 Å) and 2 In at 2.98 Å [anticuboctahedron]", "Au2": "2 In at 2.94 Å, 8 Au (2 at 2.95, 2 at 3.00 and 4 at 3.08 Å) and 2 Y at 3.00 Å [anticuboctahedron]", "Au3": "8 Au at 2.84 to 3.08 Å, 2 Y at 2.99 and 3.00 Å and 2 In at 3.05 Å [anticuboctahedron]", "Au4": "8 Au at 2.94 to 3.06 Å, 2 In at 2.95 and 3.00 Å and 2 Y at 3.06 Å [anticuboctahedron]", "In": "12 Au at 2.94 to 3.05 Å [anticuboctahedron]"}, "lowest_mixture_of_other_formulas": [{"formula": "YAu6", "space_group": "P4_2/ncm", "share_of_atoms": 0.438, "formation_energy_eV_per_atom": -0.448, "structure_is_by_analogy": true}, {"formula": "YAu4", "space_group": "I4/m", "share_of_atoms": 0.312, "formation_energy_eV_per_atom": -0.62, "structure_is_by_analogy": true}, {"formula": "AuIn", "space_group": "Cmcm", "share_of_atoms": 0.25, "formation_energy_eV_per_atom": -0.28, "structure_is_from": "our own calculations"}], "energy_above_that_mixture_meV_per_atom": 41}, "notes_on_the_results": {"notes": ["Another structure of this formula, one from Alexandria in space group C2/m, lies 12 meV per atom below the crystal. That structure has a formation energy of −0.430 eV per atom and 19.1 Å³ per atom, and is listed with 8 atoms in its primitive cell. On its own mesh of k-points, that structure's gap is zero in r²SCAN.", "No lower state came from starting with parallel spins."]}, "run_times": {"relaxation_and_ground_state": ["The learned potential PET-MAD, first guess at the structure, which DFT may not use (8 atoms): 11 s on 4 vCPUs (AMD EPYC).", "r²SCAN single point, 5 runs (8 atoms): from 12 s (200 k-points, light settings) to 29 s (588 k-points) on 4 vCPUs, summing to 93 s.", "r²SCAN relaxation, 2 runs (8 atoms): 13 s (240 k-points, 7 steps) and 22 s (588 k-points, 5 steps) on 16 vCPUs (Intel Xeon).", "r²SCAN single point with band energies (8 atoms, 300 k-points, bands at 255 k-points): 19 s on 16 vCPUs (AMD EPYC).", "r²SCAN single point with density of states (8 atoms, 128 k-points, 1,024-point k-mesh for the density of states): 30 s on 4 vCPUs (AMD EPYC).", "r²SCAN+SOC single point with density of states (8 atoms, 128 k-points, 1,024-point k-mesh for the density of states): 70 s on 16 vCPUs (Intel Xeon).", "Together these used 42 vCPU-minutes."]}}